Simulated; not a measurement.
{"formula": "PbInI3", "space_group": "R-3", "property": "relaxed structure and formation energy", "method": {"name": "r²SCAN+rVV10", "program": "dft"}, "notes": ["A learned potential took the relaxation's first steps, and DFT finished it. No distortion of lower symmetry was looked for, except any that an order of spins or orbitals brings, so the crystal may be unstable against one.", "The values with spin–orbit coupling rest on a further run, with no atom moved. All the others leave it out. In our tests on four compounds of Pb, formation energies lay 0.12 eV per atom below measured enthalpies on average without the coupling, and 0.03 below with it.", "The hull is built from a list of measured and predicted phases of these elements, in the same method. Most of those were relaxed by a learned potential and then loosely by DFT, which in a few left the potential's cell as it was.", "Without spin–orbit coupling, which lowers free atoms of Tl, Pb, Bi and Po, the cohesive energy is too high.", "The formation energy is relative to fcc Pb, fcc In and solid I₂.", "Without spin–orbit coupling, the gap in r²SCAN+rVV10 of a compound of Pb, Bi or Po can be far wider than the real one, as it is in PbTe and Bi₂Te₃.", "With spin–orbit coupling a gap in r²SCAN+rVV10 is usually too narrow, so it needn't be nearer the real one than the gap without."], "values": {"formation_energy_eV_per_atom": -0.593, "energy_above_hull_meV_per_atom": 55, "cohesive_energy_eV_per_atom": 2.62, "band_gap_eV": 1.86, "gap_is_direct": false, "least_direct_gap_eV": 1.93, "density_g_per_cm3": 5.23, "volume_Å3_per_atom": 44.65, "magnetic_order": "none", "formation_energy_with_spin_orbit_eV_per_atom": -0.536, "band_gap_with_spin_orbit_eV": 1.33, "least_direct_gap_with_spin_orbit_eV": 1.33, "dimensions_of_bonding": 3, "is_polar": false, "nearest_neighbours_Å": {"Pb–I": 3.21, "In–I": 3.37}, "neighbours": {"Pb": "6 I (3 at 3.21 and 3 at 3.24 Å) [PbI₆ octahedron, angles 87 to 95°]", "In": "6 I (3 at 3.37 and 3 at 3.48 Å) [InI₆ octahedron, angles 80 to 95°]", "I": "2 Pb at 3.21 and 3.24 Å and 2 In at 3.37 and 3.48 Å"}, "lowest_mixture_of_other_formulas": [{"formula": "PbI2", "space_group": "P6_3mc", "share_of_atoms": 0.6, "formation_energy_eV_per_atom": -0.732, "structure_is_from": "the Materials Project"}, {"formula": "InI", "space_group": "Cmcm", "share_of_atoms": 0.4, "formation_energy_eV_per_atom": -0.522, "structure_is_from": "the Materials Project"}], "energy_above_that_mixture_meV_per_atom": 55}, "structure": {"cell": {"a": 8.085, "c": 23.664}, "sites": [["Pb", "6c", 0, 0, 0.1642], ["In", "6c", 0, 0, 0.3453], ["I", "18f", 0.0042, 0.3575, 0.4198]], "relaxed_in": "r²SCAN+rVV10", "before_relaxation": {"source": "a calculated one, made by putting other elements into a structure from the Materials Project or the Crystallography Open Database and relaxing it with the learned potential PET-OMat", "space_group": "R-3", "cell": {"a": 8.361, "c": 23.64}, "sites": [["Pb", "6c", 0, 0, 0.1615], ["In", "6c", 0, 0, 0.3489], ["I", "18f", 0.0154, 0.3695, 0.4205]]}}, "notes_on_the_results": {"notes": ["Through its 6 I, Pb shares a face with 1 In, edges with 3 Pb, and corners with 9 In. Through its 6 I, In shares a face with 1 Pb, edges with 3 In, and corners with 9 Pb.", "Another structure of this formula, one built by analogy in space group Cmcm, lies 42 meV per atom below the crystal. That structure has a formation energy of −0.635 eV per atom and 40.3 Å³ per atom, and is listed with 10 atoms in its primitive cell. On its own mesh of k-points, that structure's gap is 2.1 eV in r²SCAN+rVV10.", "No moments survive from a start with parallel spins.", "The band gap is indirect, from a point near k = (0, 0, 0.5) to a point near k = (0.55, −0.38, 1.04). The least direct gap lies at a point near k = (0.02, 0.04, 0.43). Here k is in the reciprocal axes of the conventional cell."], "on_the_method": {"known_error": "On compounds with a large volume per atom in our tests, it missed measured formation enthalpies by 0.06 eV per atom and volumes by 1.7% on average. Its competing phases and elements may have used any of our builds. Put on one zero, their energies agreed within 0.13 meV per atom in nine of ten, but about one magnetic run in fifty ended in another state."}}, "run_times": {"relaxation_and_ground_state": ["The learned potential PET-MAD, first guess at the structure, which DFT may not use (10 atoms): 13 s on 4 vCPUs (Intel Xeon).", "r²SCAN+rVV10 single point, 2 runs (10 atoms): 11 s (16 k-points) and 28 s (25 k-points, spin-polarised) on 4 vCPUs (Intel Xeon).", "r²SCAN+rVV10 relaxation, 2 runs (10 atoms): 8 s (98 k-points, 2 steps) and 12 s (25 k-points, 7 steps) on 16 vCPUs (Intel Xeon).", "r²SCAN+rVV10 single point with band energies, 4 runs (10 atoms, 25 k-points): from 9 s (bands at 44 k-points) to 19 s (bands at 60 k-points) on 16 vCPUs (Intel Xeon), summing to 55 s.", "r²SCAN+rVV10 single point with band energies (10 atoms, 25 k-points, bands at 15 k-points): 23 s on 4 vCPUs (Intel Xeon).", "r²SCAN+rVV10+SOC single point with band energies, 2 runs (10 atoms, 16 k-points): 13 s (with a search for the band edges over many further k-points) and 18 s (bands at 13 k-points) on 16 vCPUs (Intel Xeon).", "Together these used 33 vCPU-minutes."]}}